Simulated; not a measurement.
{"formula": "MnCoAl12", "space_group": "Amm2", "property": "surface energy and work function", "of": {"face": "(0 1 1)", "terminations": ["Al, with Al at 0.25 Å, 2 Al at 0.83 Å, 2 Al at 1.68 Å, Al at 2.02 Å and Mn at 2.38 Å beneath it as cut", "2 Al, with 2 Al at 0.86 Å, Al at 1.16 Å and Co at 1.53 Å beneath it as cut"]}, "method": {"name": "r²SCAN on a slab", "program": "dft", "known_error": "In our r²SCAN tests on four faces of Fe and Ni, work functions were 0.25 to 1.0 eV too low, and Fe's mean surface energy matched measurement; other magnets' are untested."}, "notes": ["The slab was started in the crystal's magnetic order, and no other was tried at the face.", "The surface stress is rough: in our test on one face of a metal, it went from 0.8 to 1.9 N/m with the mesh and the thickness.", "The moments are sizes, for each element's outermost atoms, however deep those lie. Each is within a sphere whose radius is about 0.4 of its atom's shortest bond, so a change in that bond at the face changes the value by that alone.", "The cut breaks 44.5 Al–Al (2.55 to 2.98 Å), 2.3 Co–Al (2.60 Å) and 2.3 Mn–Al (2.51 Å) bonds per nm², for the two new faces together.", "The slab's two sides differ, so its energy and stress are their means, and any pair of numbers is in the order of the terminations.", "The slab is bare and stoichiometric. A learned potential (PET-OMat) chose its cut and starting positions, from which r²SCAN relaxed it, with its middle held. A reconstruction may have been missed, and no other thickness was tried.", "The remaining notes are on the crystal's structure and ground state.", "r²SCAN puts the magnetic metals Cr, Fe and Co too low in energy beside many of their compounds, so one that has been made can seem unstable, most of all where that element is among its competing phases.", "r²SCAN can give a metal moments that are too large, or that the real one lacks, and can choose the wrong order."], "values": {"mean_surface_energy_J_per_m2": 1.25, "work_function_eV": [4.15, 4.27], "mean_tensile_surface_stress_averaged_over_directions_N_per_m": 1.5, "outer_atoms_move_out_from_slab_middle_A": [{"Al": -0.29}, {"Al": -0.08}], "moment_within_spheres_of_topmost_atoms_μB": [{"Mn": 2.12}, {"Mn": 2.24}], "their_moment_within_spheres_in_the_crystal_μB": [{"Mn": 1.22}, {"Mn": 1.22}]}, "structure": {"cell": {"a": 8.694, "b": 7.412, "c": 6.443}, "sites": [["Mn", "2a", 0, 0, 0], ["Co", "2b", 0.5, 0, 0.0728], ["Al", "4c", 0.1512, 0, 0.6813], ["Al", "4c", 0.3476, 0, 0.3867], ["Al", "4d", 0, 0.1811, 0.3291], ["Al", "4e", 0.5, 0.1824, 0.7432], ["Al", "8f", 0.252, 0.1772, 0.0322]], "relaxed_in": "r²SCAN", "starting_structure": "a guess, made by putting other elements into another crystal's structure, and relaxing or resizing it with learned potentials", "slab": {"atoms": 84, "thickness_A": 14.6, "surface_cell": {"a": 9.82, "b": 9.98, "gamma": 119.5}}}, "ground_state": {"method": "r²SCAN", "program": "dft", "energy_above_hull_meV_per_atom": 27, "magnetic_order": "antiferromagnetic"}, "notes_on_the_results": {"notes": ["Another cut of this face gives 1.27 J/m², as the mean of its two sides."]}, "run_times": {"this_property": ["The learned potential PET-OMat, first guess at the structure, which DFT may not use (28 atoms): 9 s on 4 vCPUs (AMD EPYC).", "The learned potential PET-OMat, screening and relaxations of candidate slabs, 5 runs: from 41 s (at most 96 atoms, 1 face) to 3.0 min (at most 200 atoms, 6 faces) on 16 vCPUs (AMD EPYC), summing to 8.6 min.", "r²SCAN relaxation in a fixed cell, 5 runs (spin-polarised, cell with vacuum): from 1.9 min (56 atoms, 30 k-points, 5 steps) to 3.1 min (84 atoms, 16 k-points, 6 steps) on 16 vCPUs (AMD EPYC), summing to 13 min.", "r²SCAN single point, 8 runs (spin-polarised): from 2.0 min (28 atoms, 504 k-points) to 4.7 min (84 atoms, 36 k-points, cell with vacuum) on 16 vCPUs (AMD EPYC), summing to 26 min.", "Together these used 13 vCPU-hours.", "These runs were for 5 cuts of its faces together."]}}